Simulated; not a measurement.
{"molecule": "ReO3", "what": "The cross section and rate for the ionisation of rhenium trioxide by electrons, with its polarisability, in the gas", "formula": "O3Re", "about": "Each species is calculated as one molecule in vacuum, in its lowest form found. Molecules are chosen to fill series, and some have never been made.", "series": ["The ions of MO3, in the gas", "The ions of ReOₙ, in the gas"], "method": {"structure": "The lowest form found of the neutral, a doublet, from starts that the learned potential OrbMol-v2 proposed. It was relaxed in ωB97X-D3(BJ), in PySCF.", "cross_section": "The binary-encounter-Bethe (BEB) model of Kim and Rudd (Phys. Rev. A 50, 3954), a formula with no fitted constant, on the binding and kinetic energies of Hartree–Fock orbitals from PySCF 2.15.1. Those are in def2-TZVP. The level with the largest share (50%) of the orbital that ωB97X-D3(BJ)'s ion lacks is moved to ωB97M-V's vertical ionisation energy, as is any that lies above that, and the others keep Hartree–Fock's energies, which are often too deep. The rates depend strongly on those levels, so they're rougher than the peak. It's the total over all the ions that a collision gives, but leaves out excitation followed by autoionisation. Orbitals of like energies are listed together. Atoms beyond Ne have that basis uncontracted, and SBKJC core potentials, after Huo and Kim (Chem. Phys. Lett. 319, 576). Ionisation from those cores is left out.", "on_G₀W₀'s_levels": "The same sum, on ωB97X-D3(BJ)'s orbitals in that basis, with their binding energies from PySCF's G₀W₀ (density-fitted, by analytic continuation), and with no level moved. Each estimates a band of the photoelectron spectrum, without spin–orbit coupling, though beyond about 20 eV a real band often breaks up into satellites. Levels that DFT puts deeper than 40 eV only keep DFT's energies, and are marked so. A level's make-up is Löwdin's, in the free atoms' orbitals. Each spin has levels of its own, which only roughly stand for the ion's multiplets.", "dipole_and_polarisability": "ωB97M-V without its VV10 term, in PySCF, with all electrons in x2c-TZVPPall and diffuse functions. The polarisability is the electronic part alone, from the dipole in small static fields."}, "checks_against_measurements": ["On 1 measured peak cross section of a transition metal's compound, BEB on Hartree–Fock's levels is off by 0.30 Å² (2.0%), but that is too few to judge. BEB on G₀W₀'s levels is off by 9.7%.", "The rates, and the cross sections away from the peak, aren't checked.", "On 23 measured first photoelectron bands of transition metals' compounds (mostly closed shells), G₀W₀ is off by a mean of 0.25 eV (2.6%) and at most 0.7 eV, which passes the limit of 5% that was set beforehand. Their deeper levels aren't checked.", "On 16 measured polarisabilities (of hydrides, halides, three metallocenes and OsO4), ωB97M-V is off by a mean of 0.31 Å³ (3.6%), which passes the limit of 6% that was set beforehand, as do its trends. It had no case like this one, so this counts as unchecked."], "doubts": ["Some of these results are doubtful; see the notes after them."], "vertical_ionisation_energy_eV": {"ωB97M-V": 11.32, "PBE0-D3(BJ)": 11.28, "r²SCAN-D4": 11.17, "B2GP-PLYP-D3(BJ)": 10.87, "CCSD(T)": 10.97}, "Hartree–Fock_orbitals_[binding_eV,kinetic_eV,electrons]": [[11.2, 42.6, 1, "moved to the ionisation energy"], [14.0, 46.7, 1, "moved to the ionisation energy"], [14.0, 60.5, 3], [15.1, 65.5, 3], [16.0, 61.9, 1], [16.6, 52.0, 2], [17.5, 57.8, 2], [17.8, 62.7, 2], [18.7, 58.0, 4], [34.5, 81.4, 2], [35.6, 76.8, 1], [36.1, 84.6, 2], [37.2, 80.5, 1], [60.7, 55.1, 1], [62.7, 52.8, 2], [64.8, 52.9, 3], [106.0, 39.8, 2], [561.6, 794.6, 6]], "BEB_cross_section_Å²": {"12 eV": 0.0532, "15 eV": 0.358, "20 eV": 1.56, "30 eV": 3.94, "50 eV": 6.26, "70 eV": 7.11, "100 eV": 7.4, "200 eV": 6.5, "500 eV": 4.14, "1000 eV": 2.6}, "its_peak": {"eV": 99, "Å²": 7.4}, "BEB_rate_coefficient_for_Maxwellian_electrons_m³_per_s": {"kT = 2 eV": {"value": 5.8e-17, "with_the_methods'_highest_and_lowest_ionisation_energies": [5.8e-17, 6.6e-17]}, "kT = 3 eV": {"value": 6.5e-16, "with_the_methods'_highest_and_lowest_ionisation_energies": [6.5e-16, 7e-16]}, "kT = 5 eV": {"value": 5.7e-15, "with_the_methods'_highest_and_lowest_ionisation_energies": [5.7e-15, 5.9e-15]}, "kT = 10 eV": {"value": 3.8e-14, "with_the_methods'_highest_and_lowest_ionisation_energies": [3.8e-14, 3.9e-14]}}, "on_G₀W₀'s_levels": {"G₀W₀_levels_[binding_eV,kinetic_eV,electrons,make-up]": [[11.1, 43.2, 1, "39% Re 5d, 32% O 2p"], [12.6, 65.8, 4, "98% O 2p"], [12.7, 65.5, 2, "97% O 2p"], [13.1, 58.6, 2, "90% O 2p"], [15.0, 63.7, 1, "73% O 2p"], [15.1, 55.0, 4, "56% O 2p, 39% Re 5d"], [15.3, 62.0, 1, "60% O 2p, 31% Re 5d"], [16.2, 57.1, 4, "57% O 2p, 34% Re 5d"], [29.5, 84.2, 4, "83% O 2s"], [30.3, 79.4, 2, "78% O 2s"], [56.6, 53.5, 4, "97% Re 5p", "DFT's"], [57.2, 53.0, 2, "95% Re 5p", "DFT's"], [94.8, 40.3, 2, "97% Re 5s", "DFT's"], [524.7, 793.9, 6, "100% O 1s", "DFT's"]], "BEB_cross_section_Å²": {"12 eV": 0.036, "15 eV": 0.608, "20 eV": 2.44, "30 eV": 5.16, "50 eV": 7.78, "70 eV": 8.66, "100 eV": 8.88, "200 eV": 7.66, "500 eV": 4.82, "1000 eV": 3.01}, "its_peak": {"eV": 93, "Å²": 8.9}, "BEB_rate_coefficient_for_Maxwellian_electrons_m³_per_s": {"kT = 2 eV": 8.8e-17, "kT = 3 eV": 9.9e-16, "kT = 5 eV": 8.2e-15, "kT = 10 eV": 5.1e-14}, "agreement": "Its first level, at 11.14 eV, is 2% below ωB97M-V's vertical ionisation energy without its spin–orbit shift. Its peak is 20% above that on Hartree–Fock's levels, and its rate at kT = 3 eV is 53% above theirs."}, "in_ωB97M-V": {"dipole_moment_D": 1.84, "mean_polarisability_Å³": 6.63}, "atoms_in_ωB97X-D3(BJ)_Å": "Re 0.000 0.000 0.000; O 0.422 0.742 -1.464; O 1.287 -0.609 0.919; O -1.404 -0.949 -0.029", "notes_on_the_results": {"doubts": ["ωB97M-V is 0.35 eV from CCSD(T) for the vertical ionisation energy, so the main value is unsure."]}, "run_times": ["ωB97X-D3(BJ) relaxations of a neutral species, with its vibrations, and its single points in four functionals and with spin–orbit coupling, and its ions at that structure, its Hartree–Fock orbitals and its dipole in small fields, in PySCF (4 atoms): 549 s on 4 vCPUs (AMD EPYC).", "ωB97X-D3(BJ) single points of a neutral and its cation, with the neutral's Hartree–Fock orbitals and G0W0 levels, in PySCF (4 atoms): 28 s on 4 vCPUs (AMD EPYC)."]}